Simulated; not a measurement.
{"formula": "BaPdAu", "space_group": "P-6m2", "property": "relaxed structure and formation energy", "method": {"name": "r²SCAN", "program": "dft", "known_error": "On alloys and other crystals with few anions or none in our tests, it missed measured formation enthalpies by 0.05 eV per atom and volumes by 1.5% on average. Its competing phases and elements may have used any of our builds. Put on one zero, their energies agreed within 0.13 meV per atom in nine of ten, but about one magnetic run in fifty ended in another state."}, "notes": ["A learned potential took the relaxation's first steps, and DFT finished it. No distortion of lower symmetry was looked for, except any that an order of spins or orbitals brings, so the crystal may be unstable against one.", "The values with spin–orbit coupling rest on a further run, with no atom moved. All the others leave it out.", "The hull is built from a list of measured and predicted phases of these elements, in the same method. Most of those were relaxed by a learned potential and then loosely by DFT, which in a few left the potential's cell as it was.", "In our tests the cohesive energies of 22 transition metals missed by 0.4 eV per atom on average, and a compound carries its elements' errors in proportion.", "The states at the Fermi level are averaged over about 0.1 eV.", "The formation energy is relative to bcc Ba, fcc Pd (ferromagnetic in r²SCAN, unlike the real metal; the moments lower that metal by about 10 meV per Pd atom) and fcc Au.", "Our list of phases has no other structure of this formula, so none was compared."], "values": {"formation_energy_eV_per_atom": -0.685, "energy_above_hull_meV_per_atom": 47, "cohesive_energy_eV_per_atom": 3.87, "band_gap_eV": 0.0, "states_at_fermi_level_per_eV_per_atom": 0.34, "unenhanced_sommerfeld_coefficient_mJ_per_K2_per_mol_of_atoms": 0.8, "density_g_per_cm3": 8.94, "volume_Å3_per_atom": 27.29, "magnetic_order": "none", "formation_energy_with_spin_orbit_eV_per_atom": -0.68, "band_gap_with_spin_orbit_eV": 0.0, "states_at_fermi_level_with_spin_orbit_per_eV_per_atom": 0.35, "dimensions_of_bonding": 3, "is_polar": false, "nearest_neighbours_Å": {"Pd–Au": 2.69, "Ba–Pd": 3.46}, "neighbours": {"Ba": "6 Pd at 3.46 Å and 6 Au at 3.46 Å", "Pd": "3 Au at 2.69 Å and 6 Ba at 3.46 Å", "Au": "3 Pd at 2.69 Å and 6 Ba at 3.46 Å"}, "lowest_mixture_of_other_formulas": [{"formula": "BaAu2", "space_group": "P6/mmm", "share_of_atoms": 0.5, "formation_energy_eV_per_atom": -0.816, "structure_is_from": "the Materials Project"}, {"formula": "BaPd2", "space_group": "Fd-3m", "share_of_atoms": 0.5, "formation_energy_eV_per_atom": -0.648, "structure_is_from": "the Materials Project"}], "energy_above_that_mixture_meV_per_atom": 47}, "structure": {"cell": {"a": 4.659, "c": 4.355}, "sites": [["Ba", "1a", 0, 0, 0], ["Pd", "1d", "1/3", "2/3", 0.5], ["Au", "1f", "2/3", "1/3", 0.5]], "relaxed_in": "r²SCAN", "before_relaxation": {"source": "a calculated one from the Alexandria database", "space_group": "P-6m2", "cell": {"a": 4.716, "c": 4.387}, "sites": [["Ba", "1a", 0, 0, 0], ["Pd", "1d", "1/3", "2/3", 0.5], ["Au", "1f", "2/3", "1/3", 0.5]]}}, "notes_on_the_results": {"notes": ["No lower state came from starting with parallel spins."]}, "run_times": {"relaxation_and_ground_state": ["The learned potential PET-MAD, first guess at the structure, which DFT may not use (3 atoms): 24 s on 4 vCPUs (Intel Xeon).", "r²SCAN single point, 4 runs (3 atoms): from 6 s (8×8×8 k-mesh, light settings) to 9 s (8×8×8 k-mesh, spin-polarised, light settings) on 4 vCPUs (AMD EPYC), summing to 31 s.", "r²SCAN relaxation (3 atoms, 576 k-points, 5 steps): 12 s on 4 vCPUs (AMD EPYC).", "r²SCAN relaxation (3 atoms, 2,940 k-points, 5 steps): 11 s on 16 vCPUs (AMD EPYC).", "r²SCAN single point with band energies (3 atoms, 9×9×9 k-mesh, bands at 210 k-points): 13 s on 4 vCPUs (AMD EPYC).", "r²SCAN single point with density of states (3 atoms, 1,911 k-points): 27 s on 4 vCPUs (AMD EPYC).", "r²SCAN+SOC single point with density of states (3 atoms, 1,911 k-points): 17 s on 16 vCPUs (AMD EPYC).", "Together these used 15 vCPU-minutes."]}}